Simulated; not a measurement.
{"case": "W in place of Ti at the interface of TiSi(001) on Si(111)", "method": "The results below are calculated by density functional theory, and not measured. Each follows the name of its functional. The learned potential PET-MAD relaxed 135 starting structures. From its lowest, r²SCAN in our DFT code (PAW, 500 eV, Gaussian smearing of 0.1 eV) relaxed 8 to 0.02 eV/Å on a shifted 3×3 k-mesh, and gave the listed sites' values on 6×6. The slab has a dipole correction. Its two ends are held, at the distance that PET-MAD's relaxation or else the clean cell gave, unless r²SCAN's stress across it was over 0.3 GPa and so reset that. HSE06, also in our DFT code, ran on the whole cell at r²SCAN's structures. Its value is its difference from r²SCAN on 4×4, added to r²SCAN's. Taking that on 3×3 instead moves the energies and shifts that are given by up to 0.02 eV. For 3 of HSE06's sites our DFT code warned that a state with a gap or unpaired electrons might lie lower, which wasn't pursued. Band edges are the bulk crystal's in the same functional, placed in the cell by the potential at its atoms. For the lower density, only each region's lowest site, and any undistorted rival of a distorted one, were relaxed again by r²SCAN in a wider cell, with spin where they had it and values on 3×3. The meshes leave a change of under about 0.03 eV between the densities unresolved. A site has spin only where a moment is given. Nothing has spin–orbit coupling.", "check_against_measurements": "This method failed its check against measurements: r²SCAN missed 14 segregation and partition energies at silicides and germanides by 0.46 eV (root mean square), against 0.28 eV for guessing zero, though nearly all of those rest on one study each and about half weren't at equilibrium. Its shifts at the lowest site missed 22 measured changes in the effective barrier, mostly at unknown densities of dopant, by 0.26 eV, against 0.29 eV for guessing no change, and had the right sign for only 11 of the 15 that were 0.1 eV or more. No measurement tested the segregation energy from the semiconductor's interior, which site is lowest, the barriers themselves, or any value in HSE06 or at the lower density.", "numerical_checks": "In 24 cases at contacts, r²SCAN single points in VASP came within 0.08 eV of our DFT code's for one segregation energy each and any shift, and a finer k-mesh moved those by up to 0.04 eV. A longer search found no lower site for that energy but for a form of Se in Si that only a dense sheet can take. A slab thinner by a fifth moved four dopants' energies at one contact by up to 0.07 eV from the semiconductor's interior and 0.13 eV from the metal's.", "limits": "This is one ordered interface at 0 K, with one dopant atom in each cell. It has no steps, dislocations, vacancies, clusters or second phases, which can dominate a real sample, and nothing tests whether so much of the dopant would dissolve.", "interface": "Calculated figures here are r²SCAN's, unless another method is named. TiSi (FeB type, space group Pnma, with a = 6.51, b = 3.63 and c = 4.99 Å before straining) is laid with its (001) face on Si(111), and its [0 1 0] direction along the semiconductor's [1 0 −1]. The semiconductor has r²SCAN's own lattice, and the contact is strained to fit it, by +6.0% along that direction and +2.5% across it. That leaves it under a mean tension of 7.7 GPa, which a relaxed film lacks. That stress lowers a dopant's energy inside the contact by about 0.24 eV for each 5 Å³ that it adds, and does the opposite for one that shrinks the crystal. This orientation was picked because it fits a small cell, and needn't be the one in which a real film grows. The Si ends in a plane of 4 Si. The next plane has 2 Ti and 2 Si, and the one over it 2 Ti and 2 Si. The bonds from the semiconductor to the contact, up to 1.2 times the sum of the covalent radii, are 10 Si–Ti of 2.65 to 2.97 Å and 2 Si–Si of 2.34 Å. The slab has 29 Å of the semiconductor under 16 Å of the contact. The contact's far face is held on the strained crystal's sites, and is bare. Hydrogen closes every bond of the semiconductor's far face. The learned potential PET-MAD searched over where each crystal ends and how the two lie, with single atoms of Ti and Si added or removed, and r²SCAN relaxed 4 of its lowest structures. The lowest of those was taken. Short anneals with that potential then found no lower arrangement of the same atoms. The search may have missed a lower structure, and kept only abrupt ones, so any mixing or further reaction of the two crystals is left out. The structure wasn't compared with a measured one.", "definitions": "The segregation energy is that of the cell with W on the lowest site found at the interface, less that with it on the lowest found in one side's interior, both in place of Ti. It is negative where the dopant prefers the interface, which reaches from about 3.0 Å under the boundary to 3.8 Å over it. The boundary is the height at which Si, below, meets TiSi. The energies in sites count from that lowest site at the interface. Every cell is neutral and has one dopant, so in an interior too the dopants form a sheet. Its carriers can pass to the other side, 1 to 2 nm away, so that reference isn't a bulk crystal's at a set Fermi level. The shift is the doped cell's barrier for electrons less the clean cell's, from the electrostatic potential at the deep atoms of each side, so that it includes any band bending in the first 1 to 2 nm. The barrier for holes changes by as much the other way. A barrier lies between the Fermi level and a band edge of bulk Si, and is negative where the Fermi level is in that band. W was also tried in place of Si or as an interstitial, with DFT only where the potential put that near the lowest. Sites that replace different atoms are compared at the chemical potentials that the crystals Si and TiSi set.", "warnings": ["In r²SCAN the fit leaves TiSi under a mean tension of 7.7 GPa, which can move a misfitting dopant's energy there by tenths of an eV from a relaxed film's."], "dopant_density_in_1e14_per_cm2": 1.95, "segregation_energy_eV": {"from the interior of TiSi": {"r2SCAN": -0.23, "HSE06": -0.26}}, "electron_barrier_shift_eV": {"r2SCAN": -0.11, "HSE06": -0.13}, "lowest_site_at_the_interface": {"relaxed_in": "r2SCAN", "place": "the second atomic layer of TiSi", "sort": "in place of Ti", "height_over_the_boundary_A": 1.9, "neighbours": "7 Si at 2.57 to 2.66 Å and 6 Ti at 3.24 to 3.56 Å", "replaces_atom": 88}, "barriers_eV": {"r2SCAN": {"clean": {"for electrons": 0.24, "for holes": 0.53}, "doped": {"for electrons": 0.13, "for holes": 0.64}}, "HSE06": {"clean": {"for electrons": 0.35, "for holes": 0.8}, "doped": {"for electrons": 0.22, "for holes": 0.93}}}, "at_a_lower_density_in_r2SCAN": {"dopant_density_in_1e14_per_cm2": 0.49, "segregation_energy_eV": {"from the interior of TiSi": -0.2}, "electron_barrier_shift_eV": -0.04, "neighbours_at_the_interface": "7 Si at 2.57 to 2.68 Å and 6 Ti at 3.25 to 3.52 Å"}, "over_all_sorts_of_site_in_r2SCAN": {"lowest_sort": {"at the interface": "in place of Ti", "inside Si": "as an interstitial", "inside TiSi": "in place of Ti"}, "segregation_energy_eV": {"from the interior of Si": -3.52, "from the interior of TiSi": -0.23}, "electron_barrier_shift_eV": -0.11}, "sites": [{"relaxed_in": "r2SCAN", "place": "the interior of Si", "sort": "as an interstitial", "height_over_the_boundary_A": -12.8, "neighbours": "10 Si at 2.42 to 2.76 Å", "counts_as_the_interface": false, "energy_eV": {"r2SCAN": 3.52}}, {"relaxed_in": "r2SCAN", "place": "the first atomic layer of TiSi", "sort": "in place of Ti", "height_over_the_boundary_A": 0.9, "neighbours": "9 Si at 2.57 to 3.00 Å and 4 Ti at 3.16 to 3.55 Å", "replaces_atom": 85, "counts_as_the_interface": true, "energy_eV": {"r2SCAN": 0.76}, "electron_barrier_shift_eV": {"r2SCAN": -0.05}}, {"relaxed_in": "r2SCAN", "place": "the second atomic layer of TiSi", "sort": "in place of Ti", "height_over_the_boundary_A": 1.9, "neighbours": "7 Si at 2.57 to 2.66 Å and 6 Ti at 3.24 to 3.56 Å", "replaces_atom": 88, "counts_as_the_interface": true, "energy_eV": {"r2SCAN": 0.0, "HSE06": 0.0}, "electron_barrier_shift_eV": {"r2SCAN": -0.11, "HSE06": -0.13}}, {"relaxed_in": "r2SCAN", "place": "the third atomic layer of TiSi", "sort": "in place of Ti", "height_over_the_boundary_A": 3.3, "neighbours": "7 Si at 2.50 to 2.69 Å and 8 Ti at 3.13 to 3.58 Å", "replaces_atom": 86, "counts_as_the_interface": true, "energy_eV": {"r2SCAN": 0.12, "HSE06": 0.15}, "electron_barrier_shift_eV": {"r2SCAN": -0.05, "HSE06": -0.06}}, {"relaxed_in": "r2SCAN", "place": "the interior of TiSi", "sort": "in place of Ti", "height_over_the_boundary_A": 9.3, "neighbours": "7 Si at 2.53 to 2.71 Å and 8 Ti at 3.20 to 3.53 Å", "replaces_atom": 106, "counts_as_the_interface": false, "energy_eV": {"r2SCAN": 0.23, "HSE06": 0.26}}], "change_in_an_electrons_potential_energy": {"about": "In r²SCAN, with the dopant on that lowest site: the median over the other atoms in slices of 4 Å, against the deep atoms of Si.", "height_over_the_boundary_A": [-30, -27, -22, -18, -14, -10, -5, -1, 2, 6, 10, 14, 17], "eV": [0.0, 0.0, 0.0, 0.0, 0.0, 0.0, 0.0, 0.03, 0.02, 0.08, 0.11, 0.11, 0.11]}, "structures": {"about": "Cartesian positions in Å, both relaxed in r²SCAN. The doped one has the lowest site at the interface, and began from PET-MAD's relaxed structure. Atoms count from 1.", "cell": [[7.6993, 0.0, 0.0], [-3.8496, 6.6678, 0.0], [0.0, 0.0, 61.125]], "boundary_z": 38.04, "held_atoms": [1, 2, 8, 9, 15, 16, 22, 23, 29, 30, 31, 32, 119, 120, 121, 122, 137, 138, 139, 140], "clean": ["Si -1.911 3.332 7.995", "Si 0.014 4.444 8.755", "Si 0.013 4.444 11.110", "Si 1.937 5.555 11.896", "Si 1.936 5.555 14.253", "Si -3.839 6.666 15.039", "Si -3.840 6.666 17.397", "Si -3.835 6.666 7.995", "Si 1.939 1.110 8.755", "Si 1.938 1.110 11.110", "Si 3.862 2.221 11.897", "Si 3.861 2.221 14.253", "Si -1.914 3.333 15.040", "Si -1.915 3.333 17.397", "Si 1.939 3.333 7.995", "Si 3.864 4.444 8.755", "Si 3.862 4.443 11.110", "Si -1.913 5.555 11.896", "Si -1.914 5.555 14.253", "Si 0.011 6.666 15.040", "Si 0.010 6.666 17.397", "Si 0.014 6.666 7.995", "Si 5.788 1.110 8.754", "Si 5.787 1.110 11.109", "Si 0.012 2.221 11.896", "Si 0.011 2.221 14.253", "Si 1.935 3.333 15.039", "Si 1.934 3.333 17.397", "H -1.911 3.333 6.500", "H -3.835 6.666 6.500", "H 1.939 3.333 6.500", "H 0.014 6.666 6.500", "Si 1.934 1.110 18.183", "Si 1.933 1.110 20.540", "Si 3.857 2.221 21.327", "Si 3.856 2.220 23.685", "Si -1.919 3.334 24.468", "Si -1.919 3.334 26.824", "Si 0.005 4.440 27.617", "Si 0.004 4.436 29.976", "Si 1.928 5.563 30.738", "Si 0.009 4.444 18.184", "Si 0.008 4.444 20.542", "Si 1.932 5.556 21.327", "Si 1.931 5.556 23.684", "Si -3.844 6.666 24.474", "Si -3.844 6.665 26.832", "Si 1.929 1.114 27.612", "Si 1.929 1.118 29.968", "Si 3.854 2.213 30.777", "Si 5.783 1.110 18.183", "Si 5.782 1.110 20.540", "Si 0.007 2.221 21.327", "Si 0.006 2.220 23.685", "Si 1.931 3.334 24.468", "Si 1.930 3.334 26.824", "Si 3.854 4.440 27.617", "Si 3.854 4.436 29.976", "Si -1.921 5.563 30.738", "Si 3.859 4.444 18.184", "Si 3.858 4.444 20.541", "Si -1.917 5.556 21.327", "Si -1.918 5.556 23.684", "Si 0.006 6.666 24.474", "Si 0.005 6.665 26.832", "Si 5.779 1.114 27.612", "Si 5.779 1.118 29.968", "Si 0.004 2.213 30.777", "Si 1.928 5.552 33.089", "Si 3.853 6.650 33.889", "Si 3.854 6.508 36.248", "Si 1.929 1.112 36.905", "Si 3.853 2.230 33.144", "Si -1.921 3.356 33.908", "Si -1.919 3.413 36.254", "Si 0.005 4.318 37.330", "Si -1.921 5.552 33.089", "Si 0.003 6.650 33.889", "Si 0.005 6.508 36.248", "Si 5.778 1.112 36.905", "Si 0.004 2.230 33.144", "Si 1.928 3.356 33.908", "Si 1.931 3.412 36.254", "Si 3.854 4.318 37.329", "Ti 3.850 0.191 38.874", "Ti 1.938 0.978 41.368", "Ti 1.942 4.368 42.406", "Ti 3.853 3.527 39.925", "Si 0.012 5.848 41.343", "Si 1.928 2.022 39.066", "Si 1.931 5.351 39.881", "Si 3.861 2.545 42.335", "Ti 3.857 0.167 43.737", "Si 1.935 2.013 43.801", "Ti 0.000 0.191 38.874", "Ti 5.788 0.978 41.368", "Ti -1.908 4.368 42.406", "Ti 0.004 3.527 39.925", "Si 3.862 5.848 41.343", "Si 5.778 2.022 39.066", "Si -1.918 5.351 39.881", "Si 0.011 2.545 42.335", "Ti 0.007 0.167 43.737", "Si 5.784 2.013 43.801", "Ti 1.942 1.039 46.177", "Ti 1.941 4.378 47.307", "Ti 3.857 3.505 44.856", "Si 0.013 5.871 46.235", "Si 1.935 5.334 44.803", "Si 3.862 2.540 47.241", "Ti 3.855 0.166 48.613", "Ti 1.939 1.039 51.080", "Ti 1.932 4.351 52.161", "Ti 3.854 3.508 49.744", "Si 0.008 5.880 51.119", "Si 1.933 2.002 48.684", "Si 1.932 5.345 49.681", "Si 3.856 2.541 52.131", "Ti 3.848 0.161 53.492", "Ti 3.848 3.495 54.625", "Si 1.923 2.001 53.554", "Si 1.923 5.335 54.562", "Ti 5.791 1.040 46.176", "Ti -1.909 4.378 47.307", "Ti 0.008 3.505 44.856", "Si 3.863 5.871 46.235", "Si -1.915 5.334 44.803", "Si 0.012 2.540 47.241", "Ti 0.005 0.166 48.613", "Ti 5.789 1.039 51.080", "Ti -1.917 4.351 52.161", "Ti 0.005 3.508 49.744", "Si 3.858 5.880 51.119", "Si 5.782 2.002 48.684", "Si -1.917 5.345 49.681", "Si 0.007 2.541 52.131", "Ti -0.002 0.161 53.492", "Ti -0.002 3.495 54.625", "Si 5.773 2.001 53.554", "Si -1.926 5.335 54.562"], "doped": ["Si -1.911 3.332 8.059", "Si 0.014 4.444 8.819", "Si 0.012 4.441 11.173", "Si 1.936 5.552 11.959", "Si 1.934 5.550 14.315", "Si -3.841 6.661 15.101", "Si -3.843 6.659 17.459", "Si -3.835 6.666 8.059", "Si 1.939 1.110 8.819", "Si 1.937 1.107 11.173", "Si 3.861 2.218 11.959", "Si 3.859 2.216 14.316", "Si -1.916 3.327 15.101", "Si -1.918 3.325 17.458", "Si 1.939 3.333 8.059", "Si 3.864 4.444 8.819", "Si 3.861 4.441 11.173", "Si -1.914 5.552 11.959", "Si -1.916 5.550 14.316", "Si 0.009 6.661 15.101", "Si 0.007 6.659 17.458", "Si 0.014 6.666 8.059", "Si 5.788 1.110 8.818", "Si 5.786 1.107 11.172", "Si 0.011 2.218 11.959", "Si 0.009 2.216 14.316", "Si 1.933 3.327 15.101", "Si 1.932 3.325 17.458", "H -1.911 3.333 6.564", "H -3.835 6.666 6.564", "H 1.939 3.333 6.564", "H 0.014 6.666 6.564", "Si 1.931 1.102 18.243", "Si 1.930 1.101 20.600", "Si 3.854 2.211 21.388", "Si 3.853 2.209 23.746", "Si -1.922 3.323 24.526", "Si -1.922 3.322 26.882", "Si 0.002 4.427 27.679", "Si 0.001 4.422 30.040", "Si 1.929 5.551 30.793", "Si 0.006 4.436 18.244", "Si 0.005 4.434 20.601", "Si 1.929 5.546 21.386", "Si 1.927 5.545 23.743", "Si -3.847 6.655 24.530", "Si -3.848 6.653 26.888", "Si 1.925 1.102 27.670", "Si 1.924 1.105 30.025", "Si 3.851 2.201 30.826", "Si 5.780 1.102 18.243", "Si 5.779 1.101 20.600", "Si 0.004 2.211 21.386", "Si 0.003 2.209 23.743", "Si 1.927 3.322 24.526", "Si 1.926 3.322 26.882", "Si 3.851 4.428 27.670", "Si 3.851 4.424 30.027", "Si -1.927 5.551 30.793", "Si 3.856 4.436 18.245", "Si 3.854 4.434 20.602", "Si -1.920 5.546 21.386", "Si -1.921 5.545 23.743", "Si 0.003 6.654 24.535", "Si 0.002 6.653 26.894", "Si 5.777 1.102 27.670", "Si 5.778 1.106 30.025", "Si 0.001 2.198 30.844", "Si 1.929 5.540 33.143", "Si 3.851 6.627 33.966", "Si 3.853 6.506 36.334", "Si 1.935 1.104 36.949", "Si 3.851 2.215 33.189", "Si -1.930 3.343 33.958", "Si -1.924 3.403 36.299", "Si 0.000 4.316 37.366", "Si -1.926 5.540 33.143", "Si 0.001 6.636 33.933", "Si 0.003 6.507 36.283", "Si 5.768 1.105 36.948", "Si 0.001 2.211 33.215", "Si 1.931 3.343 33.959", "Si 1.926 3.403 36.300", "Si 3.851 4.265 37.418", "Ti 3.855 0.173 38.903", "Ti 1.934 0.951 41.368", "Ti 1.913 4.363 42.418", "W 3.854 3.573 39.950", "Si 0.006 5.836 41.347", "Si 1.961 2.046 39.104", "Si 1.936 5.328 39.884", "Si 3.856 2.543 42.340", "Ti 3.846 0.159 43.729", "Si 1.926 2.006 43.798", "Ti 0.007 0.224 38.934", "Ti 5.785 0.951 41.368", "Ti -1.899 4.363 42.417", "Ti 0.004 3.524 39.953", "Si 3.854 5.833 41.361", "Si 5.739 2.045 39.104", "Si -1.926 5.327 39.886", "Si 0.007 2.524 42.336", "Ti -0.002 0.156 43.736", "Si 5.778 2.006 43.799", "Ti 1.939 1.040 46.176", "Ti 1.935 4.375 47.308", "Ti 3.850 3.502 44.856", "Si 0.007 5.867 46.239", "Si 1.924 5.332 44.807", "Si 3.855 2.538 47.244", "Ti 3.850 0.165 48.613", "Ti 1.935 1.037 51.081", "Ti 1.930 4.349 52.161", "Ti 3.851 3.506 49.747", "Si 0.004 5.878 51.120", "Si 1.927 1.999 48.685", "Si 1.928 5.344 49.681", "Si 3.854 2.540 52.133", "Ti 3.848 0.161 53.492", "Ti 3.848 3.495 54.625", "Si 1.923 2.001 53.555", "Si 1.923 5.335 54.562", "Ti 5.779 1.041 46.176", "Ti -1.915 4.376 47.310", "Ti 0.001 3.500 44.854", "Si 3.855 5.868 46.239", "Si -1.920 5.330 44.809", "Si 0.006 2.535 47.242", "Ti 0.001 0.163 48.614", "Ti 5.784 1.038 51.081", "Ti -1.921 4.349 52.162", "Ti 0.001 3.506 49.746", "Si 3.854 5.878 51.120", "Si 5.778 1.999 48.684", "Si -1.922 5.344 49.682", "Si 0.004 2.540 52.132", "Ti -0.002 0.161 53.492", "Ti -0.002 3.495 54.625", "Si 5.773 2.001 53.555", "Si -1.926 5.335 54.562"]}, "run_times": ["r²SCAN relaxation in our DFT code, 9 runs (140 to 141 atoms): 146 to 267 s each on 16 vCPUs (AMD EPYC).", "search of the dopant's sites with the learned potential PET-MAD (140 atoms): 353 s on 16 vCPUs (AMD EPYC).", "r²SCAN single point in our DFT code, 17 runs (2 to 141 atoms): 3 to 462 s each on 16 vCPUs (AMD EPYC).", "HSE06 single point in our DFT code, 8 runs (140 atoms): 194 to 368 s each on 32 vCPUs (AMD EPYC).", "r²SCAN relaxation in our DFT code, 3 runs (560 atoms): 638 to 795 s each on 60 vCPUs (Intel Xeon).", "r²SCAN single point in our DFT code, 3 runs (560 atoms): 340 to 849 s each on 60 vCPUs (AMD EPYC, Intel Xeon).", "r²SCAN band edges of a bulk crystal in our DFT code, 2 runs (2 atoms): 5 s each on 16 vCPUs (AMD EPYC).", "HSE06 band edges of a bulk crystal in our DFT code (2 atoms): 7 s on 16 vCPUs (AMD EPYC)."]}